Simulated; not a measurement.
{"formula": "Ge", "crystal": "Ge", "space_group": "Fd-3m", "property": "how much a point defect lowers the lattice thermal conductivity", "of": {"defect": "Ag on Ge's site", "site": "8a (0.125, 0.125, 0.125)", "charge": -1, "unpaired_electrons": 0, "masses_amu": {"Ag": 107.9, "Ge": 72.6}, "1e20_per_cm3_as_percent_of_the_atoms": 0.23}, "method": {"programs": "VASP 6.6.1, with our own scripts for the relaxations and force constants", "steps": ["The defect's spin and starting structure were taken from a separate search of ours in VASP, among several structures. By that search's energies in r²SCAN, set against HSE06's band edges, this is its stable charge for Fermi levels from 0.35 to 0.66 eV above the valence-band top, in a gap of 0.76 eV.", "The aim was to relax it in r²SCAN in supercells of 64 and 216 sites, and in HSE06 and PBEsol in 64, in a uniform background charge, and to take its force constants from moving the nearby atoms by ±0.02 Å, for its scattering of phonons. The runs have a cutoff of 420 eV and one k-point, away from Γ, but for r²SCAN's relaxation in the small supercell, which has 4 symmetric ones."], "sites_in_the_supercells": {"small": 64, "large": 216}}, "no_result": "Relaxed in r²SCAN, in the small supercell, its highest filled level lies only 0.05 eV below the lowest empty one of that spin. Its vibrations would then mix those levels, which force constants don't describe.", "structure": {"host": {"cell_in_Å": {"r²SCAN": {"a": 5.68}, "HSE06": {"a": 5.675}, "PBEsol": {"a": 5.701}}, "sites_in_r²SCAN": [["Ge", "8a", 0.125, 0.125, 0.125]], "origin_choice": 2, "starting_structure": "a measured one from the Crystallography Open Database"}}, "notes": ["VASP prints its BRMIX warning once in a charged cell's first, rough run, since that starts from neutral atoms' density. That one is harmless."], "run_times": ["r²SCAN relaxation in VASP (64 atoms): 679 s on 32 vCPUs (Intel Xeon).", "r²SCAN relaxation in VASP (64 atoms): 124 s on 16 vCPUs (Intel Xeon)."]}